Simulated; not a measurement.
{"formula": "WMo2O6", "space_group": "P4_2/mnm", "property": "magnetic ground state among collinear orders", "method": {"name": "r²SCAN+U (U = 3 eV on W and 2.7 eV on Mo)", "program": "dft", "known_error": "On oxides and halides with a U in our tests, it told rightly whether a magnet has a net moment or is an antiferromagnet in 158 of 184, missed measured ordered moments by 0.3 μB on average, and gave an order to 10 of 11 that really have none. Its competing phases and elements may have used one too. Put on one zero, their energies agreed within 0.13 meV per atom in nine of ten, but about one magnetic run in fifty ended in another state."}, "notes": ["The moments are spins alone, and a site's is that within a sphere whose radius is about 0.4 of its atom's shortest bond. That holds only a third to three quarters of a 4d or 5d ion's spin.", "The values with spin–orbit coupling rest on a further run, with no atom moved and the spins started along c. All the others leave it out.", "The gap in r²SCAN+U may be too narrow, but a U on Mo or W can also open a gap in a crystal that is really a metal."], "caution": "Some of these results are doubtful; see the notes after them.", "structure": {"cell": {"a": 4.776, "c": 9.368}, "sites": [["W", "2a", 0, 0, 0], ["Mo", "4e", 0, 0, 0.3359], ["O", "4f", 0.2873, 0.2873, 0], ["O", "8j", 0.3106, 0.3106, 0.3477]], "relaxed_in": "r²SCAN+U (U = 3 eV on W and 2.7 eV on Mo)", "starting_structure": "a calculated one from the Alexandria database"}, "values": {"magnetic_order": "antiferromagnetic", "kind_of_order_is_decided_in_this_method": true, "net_moment_μB_per_formula_unit": 0.0, "site_moments_μB": {"Mo": [1.67, -1.67]}, "with_spin_orbit": {"sizes_of_spin_moments_μB": {"Mo": 1.67}}, "without_it_on_the_same_k_points": {"sizes_of_spin_moments_μB": {"Mo": 1.67}}, "list_of_orders": [{"order": "the ground state's order (spins opposed in all of the Mo–Mo pairs at 3.17 Å and all at 3.71 Å)", "energy_meV_per_magnetic_atom": -50}, {"order": "spins opposed in all of the Mo–Mo pairs at 3.17 Å and none at 3.71 Å", "energy_meV_per_magnetic_atom": -42}, {"order": "spins opposed in all of the Mo–Mo pairs at 3.17 Å, half at 3.71 Å and none at 6.34 Å", "energy_meV_per_magnetic_atom": -41}, {"order": "spins opposed in all of the Mo–Mo pairs at 3.17 Å, half at 3.71 Å and all at 6.34 Å", "energy_meV_per_magnetic_atom": -41}, {"order": "parallel spins", "energy_meV_per_magnetic_atom": 0}]}, "ground_state": {"method": "r²SCAN+U", "program": "dft", "energy_above_hull_meV_per_atom": 0}, "notes_on_the_results": {"notes": ["By their coarse meshes of k-points, the list's energies can be several meV off.", "Spins are opposed in all of the Mo–Mo pairs at 3.07 Å and in all at 3.74 Å. The spins form alternating (001) layers, 1.6 to 3.1 Å apart.", "This is the lowest state found from 15 collinear starts. The list's distances and energies, per Mo, are from rougher runs with fewer k-points, on the structure relaxed from parallel spins. With the two compared states relaxed and with the full k-points, this state lies 66 meV per Mo below parallel spins. The list leaves out further states, from −26 up.", "A U works against bonds between atoms of Mo or W, and favours moments in their place: in our tests with r²SCAN, it removed the pairs of MoO₂'s measured structure, and took the real La₂Mo₂O₇ from 9 to 67 meV per atom above the hull. Here such atoms have moments and lie near enough to bond, so those moments, the structure and any gap may be false, and the crystal may seem more stable than it is."]}}